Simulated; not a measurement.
{"formula": "Mg3In", "space_group": "Pm-3m", "property": "surface energy and work function", "of": {"face": "(1 1 0)", "termination": "half a plane of Mg, with MgIn at 1.58 Å beneath it as cut"}, "method": {"name": "r²SCAN on a slab", "program": "dft", "known_error": "In our r²SCAN tests, work functions were 0.2 eV too low on average and up to 0.7 (37 faces of 16 crystals), and five elements' mean surface energies within 21% of measurement; compounds' are untested."}, "notes": ["The surface stress is rough: in our test on one face of a metal, it went from 0.8 to 1.9 N/m with the mesh and the thickness.", "The cut leaves half of one plane on each side, and a face that ends in a whole plane can have very different values.", "The cut breaks 21.3 Mg–In (3.16 Å) and 21.3 Mg–Mg (3.16 Å) bonds per nm², for the two new faces together.", "The slab is bare and stoichiometric. A learned potential (PET-OMat) chose its cut and starting positions, from which r²SCAN relaxed it. A reconstruction may have been missed, and no other thickness was tried."], "values": {"surface_energy_J_per_m2": 0.71, "work_function_eV": 3.65, "tensile_surface_stress_averaged_over_directions_N_per_m": 0.7, "outer_atoms_move_out_from_slab_middle_A": {"Mg": -0.13}}, "structure": {"cell": {"a": 4.464}, "sites": [["Mg", "3c", 0, 0.5, 0.5], ["In", "1a", 0, 0, 0]], "relaxed_in": "r²SCAN", "starting_structure": "a calculated one from the Materials Project", "slab": {"atoms": 40, "thickness_A": 15.8, "surface_cell": {"a": 6.31, "b": 8.93, "gamma": 90.0}}}, "ground_state": {"method": "r²SCAN", "program": "dft", "energy_above_hull_meV_per_atom": 0, "magnetic_order": "none"}, "notes_on_the_results": {"notes": ["Another cut of this face gives 0.75 J/m², as the mean of its two sides.", "Another cut of this face gives 0.71 J/m²."]}, "run_times": {"this_property": ["The learned potential PET-OMat, first guess at the structure, which DFT may not use (4 atoms): 8 s on 4 vCPUs (AMD EPYC).", "The learned potential PET-OMat, screening and relaxations of candidate slabs, 3 runs (at most 112 atoms): from 24 s (1 face) to 62 s (9 faces) on 16 vCPUs, summing to 2.1 min.", "r²SCAN relaxation in a fixed cell, 5 runs (cell with vacuum, 4 steps): from 10 s (24 atoms, 36 k-points) to 51 s (40 atoms, 30 k-points) on 16 vCPUs (AMD EPYC), summing to 2.4 min.", "r²SCAN single point, 5 runs (cell with vacuum): from 10 s (24 atoms, 81 k-points) to 62 s (40 atoms, 63 k-points) on 16 vCPUs (AMD EPYC), summing to 2.5 min.", "r²SCAN single point, 4 runs: from 13 s (4 atoms, 2,535 k-points) to 42 s (8 atoms, 1,323 k-points) on 4 vCPUs (AMD EPYC), summing to 98 s.", "Together these used 2.0 vCPU-hours.", "These runs were for 5 cuts of its faces together."]}}